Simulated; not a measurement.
{"formula": "IrPd3B2", "space_group": "Pm", "property": "orbital make-up of the electronic states", "method": {"name": "r²SCAN, with Löwdin's projections of the states", "program": "our DFT code", "known_error": "In our tests on 61 crystals, our DFT code and VASP agreed within 0.05 eV on a centre and 1 point on a share nine times in ten, but another choice of orbitals often changes a share by 10 to 60% of itself, and typically moves a centre by 0.1 eV, or by 0.3 for an early metal's d and 0.7 for a metal's p."}, "notes": ["Our DFT code projects the states on free atoms' orbitals, made orthogonal by Löwdin's method, and our own script averages over energy, so counts and shares are approximate.", "A shell's centre is the mean energy of the middle 80% of its filled states, over all its element's atoms, and its marks are the means around their 10% and 90% points. Its count includes its share of the bonds, so a formally empty shell has one too.", "Energies are from the Fermi level, and states are counted down to −12 eV, or −17 for B 2p. A shell may have gaps between its marks, so its centre is a mean and needn't be a level. Weight in a distant band can pull a mark far out, and the centre too.", "Densities of states are of both spins, and are converged to about 5%, except beside narrow peaks and in dips. Those at the Fermi level are averaged over about 0.1 eV, so beside a steep edge they take in its tail.", "The rest of the states lies in shells that aren't named, such as most elements' outer s, or in no orbital, as between the atoms. Most metals' empty p shells aren't projected on, so their neighbours' counts and shares take in part of that weight.", "These states are calculated without spin–orbit coupling, which would split Ir 5d."], "values": {"filled_shells": {"Ir 5d": {"electrons_per_atom": 7.9, "centre_eV": -3.27, "lower_mark_eV": -6.6, "upper_mark_eV": -0.9}, "Pd 4d": {"electrons_per_atom": 9.1, "centre_eV": -3.54, "lower_mark_eV": -6.1, "upper_mark_eV": -1.6}, "B 2p": {"electrons_per_atom": 2.4, "centre_eV": -4.94, "lower_mark_eV": -6.7, "upper_mark_eV": -1.7}}, "states_at_the_fermi_level_per_eV_per_atom": 0.24, "mean_states_per_eV_per_atom_in_ranges_from_the_fermi_level": {"−1.5 to 0 eV": 0.54, "−0.3 to 0 eV": 0.26, "0 to 0.3 eV": 0.26, "0 to 1.5 eV": 0.27}, "shares_at_the_fermi_level_percent": {"Pd 4d": 35, "Ir 5d": 29, "B 2p": 18, "the rest": 19}, "states_at_the_fermi_level_per_eV_per_atom_of_its_element": {"Ir 5d": 0.42, "Pd 4d": 0.17, "B 2p": 0.13}}, "structure": {"cell": {"a": 4.827, "b": 3.211, "c": 4.903, "beta": 92.2}, "sites": [["Ir", "1a", 0, 0, 0], ["Pd", "1a", 0.2788, 0, 0.5066], ["Pd", "1b", 0.4954, 0.5, 0.9958], ["Pd", "1b", 0.7781, 0.5, 0.5017], ["B", "1a", 0.6474, 0, 0.7543], ["B", "1b", 0.1193, 0.5, 0.2301]], "relaxed_in": "r²SCAN", "starting_structure": "a calculated one from the Open Quantum Materials Database"}, "ground_state": {"method": "r²SCAN", "program": "our DFT code", "energy_above_hull_meV_per_atom": 51, "magnetic_order": "none"}, "notes_on_the_results": {"notes": ["Within 1.5 eV of the Fermi level the density of states, per eV and atom and averaged over about 0.1 eV, is highest (1.08) at −1.35 eV. Within 1.5 eV of the Fermi level it is lowest (0.22) at +1.15 eV."]}, "run_times": {"this_property": ["Our DFT code, r²SCAN single point with density of states (6 atoms, 616 k-points, 3,920-point k-mesh for the density of states): 53 s on 16 vCPUs (Intel Xeon)."]}}